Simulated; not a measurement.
{"formula": "AuSc5Se4", "space_group": "I4/m", "property": "plasma frequency and Fermi velocity", "method": {"name": "r²SCAN", "program": "The DFT code and BoltzTraP2 26.3.1", "known_error": "In our tests on 28 metals, its plasma frequencies missed the measured ones by 13% in the median and were mostly too high, most of all in the magnets Fe and FeSn, at 1.7 and 2.6 times the measured."}, "notes": ["BoltzTraP2 interpolated the bands from 395 irreducible k-points. The sums over the Fermi surface are at 300 K, without spin–orbit coupling. The plasma frequency is Drude's, unscreened. All electrons are taken to have one mean free path λ, which isn't calculated. Correlations that make electrons heavier are left out."], "values": {"plasma_frequency_eV": 1.97, "rms_fermi_velocity_1e5_m_per_s": 3.14, "resistivity_times_mean_free_path_1e-16_ohm_m2": 42.5, "lowest_plasma_frequency_eV": 1.55, "highest_plasma_frequency_eV": 2.15, "resistivity_times_mean_free_path_along_best_axis_1e-16_ohm_m2": 36.6, "resistivity_times_mean_free_path_along_worst_axis_1e-16_ohm_m2": 63.0}, "structure": {"cell": {"a": 8.67, "c": 5.519}, "sites": [["Au", "2a", 0, 0, 0], ["Sc", "2b", 0, 0, 0.5], ["Sc", "8h", 0.099, 0.2953, 0], ["Se", "8h", 0.1971, 0.5968, 0]], "relaxed_in": "r²SCAN", "starting_structure": "a calculated one from the Alexandria database"}, "ground_state": {"method": "r²SCAN", "program": "dft", "energy_above_hull_meV_per_atom": 22, "magnetic_order": "none"}, "notes_on_the_results": {"notes": ["The plasma frequency is 2.15 eV in the ab plane and 1.55 along c, with a root mean square of 1.97. On their own k-mesh, these sums have 0.31 states per eV and atom at the Fermi level.", "The resistivity times λ is 36.6 × 10⁻¹⁶ Ω m² in the ab plane and 63.0 along c, with a harmonic mean of 42.5."]}, "run_times": {"this_property": ["r²SCAN single point with band energies (10 atoms, 256 k-points, bands at 56 k-points): 21 s on 4 vCPUs (AMD EPYC).", "r²SCAN single point with band energies, 4 runs (10 atoms, 256 k-points): from 14 s (bands at 168 k-points) to 23 s (bands at 320 k-points) on 16 vCPUs (AMD EPYC), summing to 74 s.", "BoltzTraP2, band interpolation and Boltzmann transport, 3 runs (10 atoms): from 3 s (5 bands, 56 irreducible k-points) to 4 s (6 bands, 395 irreducible k-points) on 4 vCPUs (AMD EPYC), summing to 11 s.", "Together these used 22 vCPU-minutes."]}}